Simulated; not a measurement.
{"formula": "SrRh2GaSn", "space_group": "P4/nmm", "property": "relaxed structure and formation energy", "method": {"name": "r²SCAN", "program": "dft", "known_error": "On alloys and other crystals with few anions or none in our tests, it missed measured formation enthalpies by 0.05 eV per atom and volumes by 1.5% on average. Its competing phases and elements may have used any of our builds. Put on one zero, their energies agreed within 0.13 meV per atom in nine of ten, but about one magnetic run in fifty ended in another state."}, "notes": ["A learned potential took the relaxation's first steps, and DFT finished it. No distortion of lower symmetry was looked for, except any that an order of spins or orbitals brings, so the crystal may be unstable against one.", "The values with spin–orbit coupling rest on a further run, with no atom moved. All the others leave it out.", "The hull is built from a list of measured and predicted phases of these elements, in the same method. Most of those were relaxed by a learned potential and then loosely by DFT, which in a few left the potential's cell as it was.", "In our tests the cohesive energies of 22 transition metals missed by 0.4 eV per atom on average, and a compound carries its elements' errors in proportion.", "The states at the Fermi level are averaged over about 0.1 eV.", "A label such as Rh1 counts that element's sites, in the structure's order.", "The formation energy is relative to fcc Sr (ferromagnetic in r²SCAN, unlike the real metal; the moments lower that metal by about 8 meV per Sr atom), fcc Rh, α-Ga and grey Sn.", "Our list of phases has no other structure of this formula, so none was compared.", "r²SCAN puts grey tin, the reference for Sn, about 0.1 eV per atom too far below white tin, the metal (against the real difference in Mehl et al., arXiv:2010.07168). So a metal's formation energy can be about 0.1 eV too high for each Sn atom, as our fit to measured intermetallics also finds, with a wide scatter. That changes its energy above the hull only where elemental Sn is a competing phase."], "values": {"formation_energy_eV_per_atom": -0.706, "energy_above_hull_meV_per_atom": 19, "cohesive_energy_eV_per_atom": 4.46, "band_gap_eV": 0.0, "states_at_fermi_level_per_eV_per_atom": 0.45, "unenhanced_sommerfeld_coefficient_mJ_per_K2_per_mol_of_atoms": 1.07, "density_g_per_cm3": 7.76, "volume_Å3_per_atom": 20.62, "magnetic_order": "none", "formation_energy_with_spin_orbit_eV_per_atom": -0.704, "band_gap_with_spin_orbit_eV": 0.0, "states_at_fermi_level_with_spin_orbit_per_eV_per_atom": 0.46, "dimensions_of_bonding": 3, "is_polar": false, "nearest_neighbours_Å": {"Rh–Ga": 2.49, "Rh–Sn": 2.63, "Sr–Ga": 3.39}, "neighbours": {"Sr": "4 Ga at 3.39 Å, 4 Sn at 3.39 Å and 9 Rh (4 at 3.44, 4 at 3.48 and 1 at 3.64 Å) [1 more Sn at 4.01 Å]", "Rh1": "4 Sn at 2.63 Å, 4 Rh at 3.16 Å and 4 Sr at 3.44 Å", "Rh2": "4 Ga at 2.49 Å, 1 Sn at 2.67 Å and 5 Sr (4 at 3.48 and 1 at 3.64 Å)", "Ga": "4 Rh at 2.49 Å, 4 Ga at 3.16 Å and 4 Sr at 3.39 Å", "Sn": "5 Rh (4 at 2.63 and 1 at 2.67 Å) and 4 Sr at 3.39 Å [1 more Sr at 4.01 Å]"}, "lowest_mixture_of_other_formulas": [{"formula": "Sr3Rh4Sn4", "space_group": "I-43m", "share_of_atoms": 0.55, "formation_energy_eV_per_atom": -0.705, "structure_is_by_analogy": true}, {"formula": "SrRh2Ga2", "space_group": "Fddd", "share_of_atoms": 0.25, "formation_energy_eV_per_atom": -0.768, "structure_is_from": "the Materials Project"}, {"formula": "RhGa", "space_group": "Pm-3m", "share_of_atoms": 0.2, "formation_energy_eV_per_atom": -0.727, "structure_is_from": "the Materials Project"}], "energy_above_that_mixture_meV_per_atom": 19}, "structure": {"origin_choice": 2, "cell": {"a": 4.47, "c": 10.32}, "sites": [["Sr", "2c", 0.25, 0.25, 0.2534], ["Rh", "2a", 0.75, 0.25, 0], ["Rh", "2c", 0.25, 0.25, 0.6066], ["Ga", "2b", 0.75, 0.25, 0.5], ["Sn", "2c", 0.25, 0.25, 0.8652]], "relaxed_in": "r²SCAN", "before_relaxation": {"source": "a calculated one from the Open Quantum Materials Database", "space_group": "P4/nmm", "origin_choice": 2, "cell": {"a": 4.49, "c": 10.49}, "sites": [["Sr", "2c", 0.25, 0.25, 0.2545], ["Rh", "2a", 0.75, 0.25, 0], ["Rh", "2c", 0.25, 0.25, 0.6101], ["Ga", "2b", 0.75, 0.25, 0.5], ["Sn", "2c", 0.25, 0.25, 0.8656]]}}, "notes_on_the_results": {"notes": ["No lower state came from starting with parallel or opposed spins."]}, "run_times": {"relaxation_and_ground_state": ["The learned potential PET-MAD, first guess at the structure, which DFT may not use (10 atoms): 10 s on 4 vCPUs (AMD EPYC).", "r²SCAN single point, 8 runs (10 atoms): from 9 s (192 k-points, light settings) to 23 s (192 k-points, spin-polarised, light settings) on 4 vCPUs (AMD EPYC), summing to 1.9 min.", "r²SCAN single point, 4 runs (20 atoms, spin-polarised, light settings): from 13 s (98 k-points) to 22 s (96 k-points) on 16 vCPUs (AMD EPYC), summing to 66 s.", "r²SCAN relaxation (10 atoms, 196 k-points, 5 steps): 7 s on 16 vCPUs (AMD EPYC).", "r²SCAN single point with band energies (10 atoms, 256 k-points, bands at 121 k-points): 11 s on 16 vCPUs (AMD EPYC).", "r²SCAN single point with density of states (10 atoms, 147 k-points, 1,176-point k-mesh for the density of states): 8 s on 16 vCPUs (AMD EPYC).", "r²SCAN+SOC single point with density of states (10 atoms, 147 k-points, 1,176-point k-mesh for the density of states): 30 s on 16 vCPUs (AMD EPYC).", "Together these used 41 vCPU-minutes."]}}